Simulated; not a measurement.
{"formula": "C12H12Br2CuN2", "space_group": "C2/c", "property": "electric field gradients and quadrupole couplings", "method": {"name": "r²SCAN+rVV10", "program": "dft", "known_error": "In our tests on 74 crystals, none a known magnet or with a U, 83 quadrupole couplings lay typically 10% from the measured ones, but small ones can be far off, and in four salts with nearly degenerate d orbitals Fe's Mössbauer splittings were mostly 1.6 to 3 times too large."}, "notes": ["The gradients are for atoms at rest. Vzz is the tensor's principal value of largest size. A coupling is the size of eQVzz/h, for the isotope's tabulated quadrupole moment Q (Stone, IAEA, INDC(NDS)-0833, 2021). A site's number counts its element's sites in the structure's order.", "The gradients are those of the magnetic state, whose order, uneven filling of the orbitals or slight distortion can give a site a gradient or an asymmetry that the structure's symmetry forbids. Where it makes a site's atoms differ, the largest is given. An NQR line leaves out the hyperfine field of that order, which would split it.", "Our tests had no ²H, and no ¹⁴N in a molecule. Where water or a CH₃, NH₃ or NH₄ group turns, a measured coupling is an average, and can be far smaller.", "The remaining notes are on the crystal's structure and ground state.", "r²SCAN binds monovalent Cu in halides too weakly against divalent Cu and the metal, by 0.3 to 0.5 eV for each Cu atom in our tests against measurement. So it makes the real CuCl, CuBr and CuI unstable, and halides with less Cu too stable.", "Without a U, the gap in r²SCAN+rVV10 of a compound with moments on an open d shell can be several times too narrow.", "r²SCAN+rVV10 can choose the wrong magnetic order, or give one to a crystal that really has none."], "caution": "Some of these results are doubtful; see the notes after them.", "structure": {"cell": {"a": 18.118, "b": 9.776, "c": 7.187, "beta": 108.14}, "sites": [["N", "8f", 0.067, 0.2334, 0.3867], ["H", "8f", 0.0578, 0.4234, 0.8363], ["H", "8f", 0.1554, 0.1215, 0.5704], ["H", "8f", 0.1793, 0.3184, 0.0118], ["H", "8f", 0.2387, 0.3258, 0.7021], ["H", "8f", 0.2107, 0.3899, 0.2492], ["H", "8f", 0.263, 0.426, 0.0859], ["Cu", "4e", 0, 0.0751, 0.25], ["C", "8f", 0.0386, 0.3584, 0.3234], ["C", "8f", 0.0809, 0.477, 0.3912], ["C", "8f", 0.1366, 0.2243, 0.5223], ["C", "8f", 0.1548, 0.4679, 0.5267], ["C", "8f", 0.1819, 0.338, 0.5948], ["C", "8f", 0.2045, 0.4092, 0.0952], ["Br", "8f", 0.0832, 0.1014, 0.9448]], "relaxed_in": "r²SCAN+rVV10", "starting_structure": "a measured one from the Crystallography Open Database"}, "values": {"sites": {"N": {"Vzz_1e21_V_per_m2": -5.61, "asymmetry": 0.02, "isotope": "14N", "quadrupole_coupling_size_MHz": 2.77, "highest_NQR_line_MHz": 2.09}, "H1": {"Vzz_1e21_V_per_m2": 2.8, "asymmetry": 0.08, "isotope": "2H", "quadrupole_coupling_size_MHz": 0.194, "highest_NQR_line_MHz": 0.149}, "H2": {"Vzz_1e21_V_per_m2": 2.74, "asymmetry": 0.07, "isotope": "2H", "quadrupole_coupling_size_MHz": 0.189, "highest_NQR_line_MHz": 0.145}, "H3": {"Vzz_1e21_V_per_m2": 2.73, "asymmetry": 0.05, "isotope": "2H", "quadrupole_coupling_size_MHz": 0.189, "highest_NQR_line_MHz": 0.144}, "H4": {"Vzz_1e21_V_per_m2": 2.83, "asymmetry": 0.07, "isotope": "2H", "quadrupole_coupling_size_MHz": 0.196, "highest_NQR_line_MHz": 0.15}, "H5": {"Vzz_1e21_V_per_m2": 2.78, "asymmetry": 0.04, "isotope": "2H", "quadrupole_coupling_size_MHz": 0.192, "highest_NQR_line_MHz": 0.146}, "H6": {"Vzz_1e21_V_per_m2": 2.65, "asymmetry": 0.04, "isotope": "2H", "quadrupole_coupling_size_MHz": 0.183, "highest_NQR_line_MHz": 0.139}, "Cu": {"Vzz_1e21_V_per_m2": -10.2, "asymmetry": 0.05, "Vzz_axis": "at 88° to its shortest bond (to N)", "isotope": "63Cu", "quadrupole_coupling_size_MHz": 54.3, "highest_NQR_line_MHz": 27.2}, "C1": {"Vzz_1e21_V_per_m2": 2.36, "asymmetry": 0.92}, "C2": {"Vzz_1e21_V_per_m2": 2.61, "asymmetry": 0.12}, "C3": {"Vzz_1e21_V_per_m2": 3.44, "asymmetry": 0.87}, "C4": {"Vzz_1e21_V_per_m2": 4.05, "asymmetry": 0.12}, "C5": {"Vzz_1e21_V_per_m2": 2.69, "asymmetry": 0.09}, "C6": {"Vzz_1e21_V_per_m2": 0.96, "asymmetry": 0.7}, "Br": {"Vzz_1e21_V_per_m2": 26.4, "asymmetry": 0.33, "isotope": "79Br", "quadrupole_coupling_size_MHz": 197, "highest_NQR_line_MHz": 100}}}, "ground_state": {"method": "r²SCAN+rVV10", "program": "dft", "energy_above_hull_meV_per_atom": 189, "magnetic_order": "ferromagnetic", "kind_of_order_is_decided_in_this_method": false}, "notes_on_the_results": {"notes": ["By Löwdin's projections, Cu's d orbitals hold 9.41 electrons, and dxy + dx²−y² − (dxz + dyz)/2 − dz² is −0.50, with z along the axis of Vzz. These counts move charge from anions to cations, so they compare only between sites with like neighbours, and to about 0.03 electron. A positive imbalance makes Vzz more positive, but uneven p orbitals, which aren't counted, often outweigh it.", "Where the asymmetry is near 1, Vzz's sign and axis say little.", "The remaining notes are on the crystal's structure and ground state.", "Its volume ends 6% smaller than in the measured structure from which it began. The calculation leaves out thermal and zero-point expansion.", "The magnetic order is undecided, since the lowest states are too close to rank with confidence.", "The gap depends on the order: in r²SCAN+rVV10 and on the same k-points, another state, with opposed spins and no net moment, has a gap that is 0.06 eV wider."]}, "run_times": {"this_property": ["r²SCAN+rVV10 single point with electric field gradients (58 atoms, 72 k-points, spin-polarised): 36 s on 16 vCPUs (AMD EPYC).", "r²SCAN+rVV10 single point (58 atoms, 72 k-points, spin-polarised): 58 s on 16 vCPUs (AMD EPYC).", "Together these used 25 vCPU-minutes."]}}